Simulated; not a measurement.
{"material": "amorphous Ge₄₁Se₅₉", "family": "selector and phase-change alloys", "design": {"base": "Ge", "second": "Se", "second_percent": 59, "third": null, "third_percent": 0, "fourth": null, "fourth_percent": 0}, "nominal_atomic_percent": {"Ge": 41.0, "Se": 59.0}, "method": "One cell of this glass, which learned potentials quenched from the melt and DFT then relaxed. One cell's values scatter about the glass's. The melts were cooled under a load, which was chosen to bring six trial glasses near their measured densities. So fast a quench leaves more disorder than a real glass has, and the composition may really crystallise or unmix. VASP then calculated the cells in r²SCAN+rVV10 at one k-point, without spin. A cell counts as relaxed if no force is over 0.15 eV/Å. A learned potential proposes how the ions follow a strain or a field, and directions in which it slides are pinned. That can leave one cell's modulus a fifth too high. The moduli are Voigt's averages, an upper bound. Neighbours are counted within 0.4 Å of the sum of their covalent radii but not across four-membered rings, and their means are over the atoms. The mean bond length averages each kind of bond's median. The formation energy is from the elements' crystals and molecules, whose runs had their own cutoff and k-meshes, with no correction. The electrons' responses are plain r²SCAN's. The spectrum is of independent electrons on a finer mesh, with the empty bands raised by HSE06's shift. Tauc's line is fitted where α is 100,000 to 400,000 per cm. The index is at 1550 nm, from that spectrum alone. The index leaves out the defects' absorption, below the Tauc gap or under 0.25 eV in r²SCAN. A nearly gapless cell's index can be a fifth from the others'.", "check_against_measurements": {"summary": "Against measurements on chalcogenide films and glasses, this method's mean error, and its root-mean-square error in a change, were: density 3% low and 4% (32 cases, and 1 with no value); Young's modulus 14% low and 20% (32 cases); index 7% high and 11% (18 cases); dielectric constant κ 4% high and 24% (8 cases, and 2 with no value); Tauc gap 22% low and 29% (27 cases). Over amorphous materials of all sorts, they were 1% high and 2% for 50 bond lengths, and 1% high and 13% for 53 coordination numbers. Between like materials the Tauc gap did no better than predicting no change. There were too few cases to judge dielectric constant κ. No formation energy or thermal conductivity was compared.", "properties": {"density": {"bar": "met", "least_change_taken_as_resolved": "10%"}, "Young's modulus": {"bar": "missed, with an error in a change of 20%, against a bar of 13% and 44% for predicting no change", "least_change_taken_as_resolved": "22%"}, "refractive index": {"bar": "missed, with an error in a change of 11%, against a bar of 3.5% and 22% for predicting no change", "least_change_taken_as_resolved": "13%"}, "mean bond length": {"bar": "missed, with an error in a change of 2.7% among films, against a bar of 2% and 22% for predicting no change", "least_change_taken_as_resolved": "4%"}, "mean coordination number": {"bar": "missed, with an error in a change of 13% (15% among films), against a bar of 10% and 69% for predicting no change", "least_change_taken_as_resolved": "17%"}}, "failed": {"Tauc gap, between like materials": "an error in a change of 29%, against a bar of 9% and 24% for predicting no change"}}, "atoms_in_the_cell": {"Ge": 41, "Se": 59}, "density_g_per_cm3": 4.533, "youngs_modulus_gpa": 22.603, "mean_coordination": 2.8, "mean_bond_length_angstrom": 2.425, "formation_energy_ev_per_atom": -0.174, "static_dielectric_constant": 13.75, "refractive_index": 2.895, "tauc_gap_ev": 1.288, "bulk_modulus_gpa": 19.542, "shear_modulus_gpa": 8.645, "electronic_dielectric_constant": 7.971, "hse06_gap_between_levels_at_gamma_ev": 1.441, "failures": [], "structure_from_the_learned_potential": {"cubic_cell_side_angstrom": 14.021, "positions_angstrom": {"Ge": [[3.91, 5.024, 3.826], [4.274, 13.34, 2.252], [12.801, 3.241, 12.963], [5.84, 8.051, 4.956], [2.273, 4.497, 8.515], [2.391, 6.313, 5.449], [10.571, 8.68, 11.658], [2.754, 12.628, 4.566], [12.979, 11.061, 12.274], [11.387, 3.867, 9.747], [12.898, 7.676, 4.61], [6.795, 12.48, 7.754], [13.638, 9.025, 13.518], [9.865, 11.852, 4.691], [12.619, 13.169, 2.607], [10.034, 0.899, 0.666], [7.612, 8.512, 13.788], [8.499, 3.004, 8.126], [13.921, 11.354, 9.981], [3.516, 0.473, 12.753], [13.58, 9.222, 1.984], [8.881, 2.813, 1.88], [10.207, 10.766, 8.75], [2.8, 12.442, 7.875], [2.815, 9.418, 11.456], [7.413, 10.304, 6.459], [13.67, 13.457, 6.275], [5.267, 2.637, 9.419], [1.674, 3.705, 12.129], [4.019, 8.601, 7.958], [1.554, 11.793, 0.27], [13.08, 6.156, 7.406], [5.287, 11.484, 13.835], [7.96, 4.542, 11.626], [2.06, 3.262, 1.733], [9.537, 1.457, 5.088], [12.314, 3.084, 2.807], [8.147, 1.927, 11.297], [2.418, 1.993, 5.591], [4.167, 5.924, 11.893], [7.03, 6.146, 1.663]], "Se": [[6.56, 8.086, 7.289], [9.416, 1.255, 9.38], [3.271, 5.48, 1.62], [3.857, 11.564, 11.899], [9.254, 0.193, 12.6], [6.419, 5.829, 4.024], [11.072, 8.633, 9.352], [1.051, 0.379, 4.221], [5.544, 7.477, 0.374], [1.899, 8.257, 13.332], [0.091, 2.151, 11.306], [5.775, 4.859, 10.241], [1.269, 9.364, 9.587], [4.632, 11.101, 8.542], [1.909, 5.615, 10.637], [3.545, 8.497, 4.949], [9.372, 13.584, 6.438], [3.99, 2.586, 3.687], [9.066, 4.994, 9.33], [7.053, 3.91, 0.779], [0.647, 11.233, 2.575], [9.826, 3.47, 6.279], [11.514, 9.025, 3.213], [2.944, 2.296, 9.125], [6.313, 2.722, 7.288], [0.37, 4.78, 13.851], [7.584, 10.874, 13.821], [4.665, 8.145, 10.665], [4.144, 10.879, 1.738], [0.397, 4.164, 7.124], [12.063, 7.332, 12.952], [5.978, 0.833, 10.728], [3.933, 14.015, 6.421], [1.299, 11.405, 6.358], [11.795, 1.309, 4.306], [10.465, 4.523, 2.453], [0.267, 3.983, 3.558], [7.083, 9.84, 4.087], [10.146, 12.89, 1.818], [11.566, 5.957, 5.549], [1.461, 13.205, 9.725], [10.812, 4.146, 12.216], [7.712, 1.707, 3.624], [10.624, 10.936, 12.344], [12.36, 11.903, 4.82], [8.339, 7.873, 11.625], [8.171, 11.57, 9.638], [13.477, 13.001, 13.379], [3.924, 5.696, 7.367], [9.829, 9.947, 6.484], [3.716, 3.04, 13.033], [12.602, 6.098, 9.686], [12.119, 12.262, 8.64], [0.542, 7.269, 2.966], [5.673, 13.861, 0.048], [13.95, 8.282, 6.711], [12.492, 1.679, 0.77], [8.978, 7.457, 1.432], [2.239, 0.055, 0.961]]}}, "structure_relaxed_by_dft": {"cubic_cell_side_angstrom": 14.091, "positions_angstrom": {"Ge": [[3.993, 5.103, 4.032], [4.267, 13.456, 2.256], [12.912, 3.251, 13.08], [5.847, 7.943, 5.15], [2.217, 4.52, 8.651], [2.36, 6.315, 5.517], [10.631, 8.714, 11.659], [2.774, 12.704, 4.591], [13.036, 11.136, 12.301], [11.446, 3.875, 9.768], [12.966, 7.699, 4.596], [6.908, 12.61, 7.729], [13.691, 9.075, 13.521], [9.903, 11.972, 4.687], [12.751, 13.225, 2.69], [10.259, 0.773, 0.624], [7.605, 8.559, 13.744], [8.525, 3.078, 8.183], [13.987, 11.411, 10.026], [3.493, 0.524, 12.796], [13.596, 9.245, 1.93], [8.991, 2.672, 1.608], [10.293, 10.83, 8.773], [2.784, 12.489, 7.937], [2.843, 9.477, 11.519], [7.431, 10.379, 6.525], [13.742, 13.524, 6.32], [5.311, 2.78, 9.681], [1.733, 3.772, 12.252], [3.996, 8.683, 8.04], [1.605, 11.838, 0.224], [13.109, 6.162, 7.428], [5.287, 11.551, 13.899], [8.149, 4.443, 11.922], [2.146, 3.315, 1.849], [9.529, 1.53, 5.021], [12.359, 3.092, 2.769], [8.28, 1.918, 11.381], [2.353, 2.031, 5.739], [4.219, 6.114, 12.122], [6.712, 5.994, 1.536]], "Se": [[6.543, 8.251, 7.502], [9.429, 1.252, 9.353], [3.442, 5.484, 1.747], [3.856, 11.623, 11.95], [9.462, 0.159, 12.586], [6.378, 5.744, 4.479], [11.201, 8.701, 9.355], [1.073, 0.404, 4.267], [5.456, 7.654, 14.057], [1.909, 8.34, 13.417], [0.18, 2.178, 11.437], [5.932, 4.944, 10.567], [1.293, 9.423, 9.66], [4.68, 11.207, 8.518], [1.89, 5.648, 10.731], [3.56, 8.463, 5.016], [9.442, 13.732, 6.433], [3.952, 2.654, 3.873], [9.176, 5.022, 9.364], [7.208, 3.365, 0.274], [0.564, 11.295, 2.51], [9.661, 3.569, 6.203], [11.546, 8.988, 3.163], [2.998, 2.345, 9.291], [6.272, 2.88, 7.512], [0.395, 4.806, 13.986], [7.569, 10.954, 13.788], [4.671, 8.197, 10.661], [4.149, 10.985, 1.771], [0.353, 4.14, 7.221], [12.138, 7.366, 12.941], [6.047, 0.915, 10.92], [3.893, 0.009, 6.513], [1.291, 11.463, 6.388], [11.815, 1.366, 4.327], [10.486, 4.459, 2.237], [0.222, 4.009, 3.577], [7.058, 9.736, 4.212], [10.383, 12.801, 1.754], [11.659, 5.939, 5.511], [1.463, 13.269, 9.79], [10.938, 4.176, 12.284], [7.797, 1.677, 3.415], [10.679, 10.97, 12.366], [12.412, 11.938, 4.858], [8.395, 7.963, 11.563], [8.277, 11.723, 9.632], [13.646, 13.108, 13.307], [3.838, 5.752, 7.498], [9.875, 10.055, 6.499], [3.748, 3.055, 13.199], [12.611, 6.148, 9.71], [12.216, 12.343, 8.666], [0.595, 7.381, 2.967], [5.651, 13.937, 0.038], [13.937, 8.313, 6.745], [12.685, 1.617, 0.784], [8.773, 7.484, 1.361], [2.211, 0.067, 0.946]]}}, "run_times": ["melt and quench on a learned NEP in LAMMPS, and an anneal on PET-MAD-S 1.6, 6 runs (100 atoms): 1,104 to 1,152 s each on 4 vCPUs (AMD EPYC).", "r²SCAN+rVV10 relaxation in VASP, 6 runs (100 atoms): 402 to 2,076 s each on 16 vCPUs (AMD EPYC, Intel Xeon).", "r²SCAN response to a field in VASP, 4 runs (100 atoms): 1,313 to 1,705 s each on 16 vCPUs (AMD EPYC).", "r²SCAN+rVV10 force constants in VASP, 4 runs (100 atoms): 468 to 787 s each on 16 vCPUs (AMD EPYC).", "r²SCAN+rVV10 elastic constants in VASP, 6 runs (100 atoms): 638 to 1,880 s each on 16 vCPUs (AMD EPYC, Intel Xeon).", "HSE06 levels in VASP, 4 runs (100 atoms): 142 to 211 s each on 16 vCPUs (AMD EPYC).", "r²SCAN optical spectrum in VASP, 4 runs (100 atoms): 346 to 645 s each on 16 vCPUs (AMD EPYC, Intel Xeon)."]}